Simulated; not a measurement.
{"formula": "ZrMoMn", "space_group": "Imma", "property": "plasma frequency and Fermi velocity", "method": {"name": "r²SCAN", "program": "The DFT code and BoltzTraP2 26.3.1", "known_error": "In our tests on 28 metals, its plasma frequencies missed the measured ones by 13% in the median and were mostly too high, most of all in the magnets Fe and FeSn, at 1.7 and 2.6 times the measured."}, "notes": ["BoltzTraP2 interpolated the bands from 1186 irreducible k-points. The sums over the Fermi surface are at 300 K, without spin–orbit coupling. The plasma frequency is Drude's, unscreened. All electrons are taken to have one mean free path λ, which isn't calculated. Correlations that make electrons heavier are left out.", "These are the figures of the magnetic order that is given, and can change much with that order.", "The remaining notes are on the crystal's structure and ground state.", "r²SCAN can give a metal moments that are too large, or that the real one lacks, and can choose the wrong order."], "values": {"plasma_frequency_eV": 3.19, "rms_fermi_velocity_1e5_m_per_s": 3.1, "resistivity_times_mean_free_path_1e-16_ohm_m2": 15.8, "lowest_plasma_frequency_eV": 2.33, "highest_plasma_frequency_eV": 3.65, "resistivity_times_mean_free_path_along_best_axis_1e-16_ohm_m2": 12.5, "resistivity_times_mean_free_path_along_worst_axis_1e-16_ohm_m2": 28.2}, "structure": {"cell": {"a": 5.122, "b": 5.32, "c": 7.461}, "sites": [["Zr", "4e", 0, 0.25, 0.6257], ["Mo", "4c", 0.25, 0.25, 0.25], ["Mn", "4a", 0, 0, 0]], "relaxed_in": "r²SCAN", "starting_structure": "a calculated one, made by putting other elements into a structure from the Materials Project or the Crystallography Open Database and relaxing it with the learned potential PET-OMat"}, "ground_state": {"method": "r²SCAN", "program": "dft", "energy_above_hull_meV_per_atom": 41, "magnetic_order": "antiferromagnetic"}, "notes_on_the_results": {"notes": ["The plasma frequency is 3.65 eV along a, 3.42 along b and 2.33 along c, with a root mean square of 3.19. On their own k-mesh, these sums have 0.68 states per eV and atom at the Fermi level.", "The resistivity times λ is 12.5 × 10⁻¹⁶ Ω m² along a, 13.4 along b and 28.2 along c, with a harmonic mean of 15.8."]}, "run_times": {"this_property": ["r²SCAN single point with band energies, 9 runs (12 atoms, 420 k-points, spin-polarised): from 26 s (bands at 72 k-points) to 65 s (bands at 320 k-points) on 16 vCPUs (AMD EPYC), summing to 6.6 min.", "BoltzTraP2, band interpolation and Boltzmann transport, 4 runs (12 atoms, 18 bands): from 4 s (72 irreducible k-points) to 11 s (1,186 irreducible k-points) on 4 vCPUs (AMD EPYC), summing to 25 s.", "Together these used 1.8 vCPU-hours."]}}